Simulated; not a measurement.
{"fragment": "Ir(CH2CHCH2)2", "formula": "IrC6H10", "face": "IrSi(011)", "about": "Part of a network of reactions for the thermal atomic layer deposition of IrSi on itself. The slab was cut from the crystal at rev-vdW-DF2's lattice (a = 5.556, b = 3.295, c = 6.265 Å), and is 7.4 Å thick, with its lowest 50% of atoms held and Si outermost. In rev-vdW-DF2 it had the lowest surface energy, by only 1 to 3%, of 38 endings of 9 low-index faces that aren't polar, each in its smallest cell, at chemical potentials midway between those of the film's equilibria with its two neighbouring solids. In rev-vdW-DF2's tests of this slab with Cl, CO and an adatom, a finer k-mesh than the energies' moved an energy of adsorption by up to 0.03 eV (1.6%), and more held layers by 0.07 eV (4.1%), where the percentages are of those energies' mean size.", "method": "Plane-wave PAW DFT. rev-vdW-DF2 made the structures and vibrations, from starts that learned potentials proposed, and r²SCAN+rVV10, optB88-vdW and RPBE are single points on those structures. optB88-vdW is close kin to rev-vdW-DF2, so their agreement shows little, and RPBE has no dispersion, so it binds large fragments too weakly. A star marks what is adsorbed. Each fragment is alone in its cell on a clean face, where a film that grows is crowded and rough. Energies are electronic, with no zero-point energy unless they say so. The slab is Ir48Si48, with its lowest 48 atoms held, in a cell of 1.57 nm² by 25 Å, with a dipole correction. Its k-mesh is 2×2 shifted for structures and 2×2 shifted for energies, which are extrapolated from a Gaussian smearing of 0.2 eV. Each energy had a search for lower electronic states. rev-vdW-DF2's also tested for a magnet, and the other methods have spin only where it found one. Free molecules and solids were relaxed in rev-vdW-DF2 too, in cells and meshes of their own, and each method has one cutoff for them and the slab. Atoms count as bonded within 1.22 times the sum of their covalent radii plus 0.1 Å, and hollows of different stacking aren't told apart. Wavenumbers are with the slab held still, so by the reduced mass the stretch of a bond to one of its atoms is too low, by up to about half where that atom is much the lighter.", "search": "The learned potential PET-MAD relaxed 112 starts, which were made by docking it at random sites. It then tried 96 changes to the lowest. Another learned potential relaxed 144 more starts. DFT relaxed 6 of the proposed structures. Its state came from none of those searches' starts, but from a second search or a saddle's descent.", "known_errors": ["Against 9 binding energies of H, O and small molecules on Ru, Rh and Ir, derived from measurements, the mean absolute error was 0.33 eV (29% of the mean size) in rev-vdW-DF2, 0.49 (43%) in r²SCAN+rVV10, 0.33 (29%) in optB88-vdW and 0.29 (25%) in RPBE. In rev-vdW-DF2, all of them were too strong. RPBE's error is mostly that of NH₃ and two alkanes, which it binds too weakly or not at all. In rev-vdW-DF2, 7 differences between them of over 0.2 eV (0.61 on average) were 25% off, and 100% had the right sign. So rev-vdW-DF2 missed our pass mark (0.2 eV and 25%, with differences under 50% off and 85% right in sign). Trends between faces are barely tested. No measured case had a halogen, a precursor or a large ligand, or was on Mo or a compound.", "In all 26 whole reactions that were checked against tabulated enthalpies (of metal halides, carbonyls and RuO₄), all four methods put the way from the gaseous precursor to the film too far uphill, by a mean 1.6 to 1.9 eV a molecule (47% to 57% of the mean size). Their spread doesn't show this error, and how it's shared among the steps is unknown.", "A random 75 early fragments were searched again, about three times as hard and from another seed. In rev-vdW-DF2 that found a state over 0.1 eV lower (3% of a mean formation energy) in 6 of them, by at most 0.8 eV. The larger ones among them had had about 50 to 65 starts on PET-MAD, where later ones have 112."], "first_starts_that_became_something_else_on_PET-MAD": {"Ir(CH2CHCH2)* + CH2CHCH2*": 4, "IrH(CH2CHCH2)(CH2CHCH)*": 1, "IrH(CH2CHCH2)(CH2CCH2)*": 1}, "formation_energy_eV": {"reaction": "Ir(solid) + 6 CH4(g) → Ir(CH2CHCH2)2* + 7 H2(g)", "rev-vdW-DF2": 4.79, "r²SCAN+rVV10": 5.08, "optB88-vdW": 4.86, "RPBE": 6.82, "range": "2.03 eV, 38% of their mean size (0.29 eV without RPBE)", "signs": "agree"}, "in_rev-vdW-DF2": {"bonded": "Ir to 4 Ir and 2 Si; C to 1 Si; C to 1 Ir", "bonds_to_the_slab_Å": {"Ir1–Si(s)": [2.33, 2.66], "Ir1–Ir(s)": [2.78, 2.79, 2.87, 3.03], "C2–Si(s)": [1.88], "C5–Ir(s)": [2.23]}, "own_bonds_Å": {"C2–C5": 1.53, "Ir1–C7": 2.11, "C5–C7": 1.49, "Ir1–C10": 2.23, "Ir1–C13": 2.16, "C10–C13": 1.42, "Ir1–C15": 2.23, "C13–C15": 1.43}, "bader_charge_e": -0.95, "bader_charges_e": {"Ir1": -0.1, "C2": -0.65, "C5": -0.06, "C7": -0.09, "C10": -0.11, "C13": -0.07, "C15": -0.11}, "work_function_eV": {"clean": 4.95, "with_it": 4.41}, "d_band_centre_of_the_bonded_atoms_when_clean_eV": -2.11, "largest_move_of_a_slab_atom_Å": 0.46, "poses_and_their_eV_above_it_on_the_structures_mesh": [["Ir to 4 Ir and 2 Si; C to 1 Si; C to 1 Ir", 0.0], ["Ir to 2 Ir and 2 Si", 0.16], ["Ir to 4 Ir and 2 Si; C to 1 Si; C to 1 Ir", 0.21], ["Ir to 2 Ir and 2 Si", 0.21], ["Ir to 3 Ir and 2 Si; C to 1 Si; C to 1 Ir", 0.28], ["Ir to 3 Ir and 2 Si; C to 1 Si", 0.38]], "structure_Å": "Ir1 0.00 0.00 1.08; C2 -3.87 -1.56 2.01; H3 -4.59 -1.17 2.75; H4 -3.59 -2.59 2.29; C5 -2.65 -0.65 1.82; H6 -2.86 0.34 2.24; C7 -1.32 -1.15 2.26; H8 -1.19 -2.23 2.05; H9 -1.14 -0.98 3.34; C10 -0.24 1.54 2.68; H11 -0.88 1.08 3.43; H12 -0.50 2.56 2.40; C13 1.12 1.13 2.54; H14 1.85 1.82 2.11; C15 1.46 -0.24 2.76; H16 2.49 -0.53 2.57; H17 0.95 -0.83 3.52; Si(s) -0.17 0.07 -1.58; Ir(s) 1.93 1.18 -0.94; Ir(s) -2.36 -0.25 -0.36; Ir(s) -0.38 -2.18 -0.61; Ir(s) -0.71 2.26 -0.53; Si(s) 1.77 -1.09 0.04; Si(s) -4.44 -1.50 0.22"}, "run_times": ["a search for a fragment's poses with the learned potential PET-MAD (113 atoms): 831 s on 16 vCPUs (AMD EPYC).", "relaxations with a learned potential, and not DFT (113 atoms): 38 s on one shared H100.", "rev-vdW-DF2 relaxation of a slab, 7 runs (96 to 113 atoms): 55 to 764 s each on 16 vCPUs (AMD EPYC, Intel Xeon).", "rev-vdW-DF2 single point on a slab, with a search for lower electronic states, 3 runs (96 to 113 atoms): 29 to 459 s each on 16 vCPUs (AMD EPYC, Intel Xeon).", "r²SCAN+rVV10 single point on a slab, with a search for lower electronic states, 2 runs (96 to 113 atoms): 116 to 301 s each on 16 vCPUs (AMD EPYC, Intel Xeon).", "optB88-vdW single point on a slab, with a search for lower electronic states, 2 runs (96 to 113 atoms): 31 to 178 s each on 16 vCPUs (AMD EPYC, Intel Xeon).", "RPBE single point on a slab, with a search for lower electronic states, 2 runs (96 to 113 atoms): 21 to 97 s each on 16 vCPUs (AMD EPYC, Intel Xeon).", "rev-vdW-DF2 force constants of an adsorbate by finite differences in the DFT code, 3 runs (113 atoms): 815 to 1,321 s each on 16 vCPUs (AMD EPYC, Intel Xeon)."]}